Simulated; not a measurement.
{"formula": "Mo2TeSeS2", "space_group": "P3m1", "property": "phonon spectrum", "method": {"name": "harmonic phonons by finite displacements in r²SCAN+rVV10", "program": "The DFT code for the forces and phonopy 4.13 for the interpolation, with our own scripts for the force constants and sums", "known_error": "In our tests on crystals that r²SCAN makes metals without moments, the entropy at 298 K was typically 2% from the measured one and at worst 13% too low (13 crystals), the highest optical frequency at Γ, without any longitudinal shift, typically 4% and at worst 14% (14), and the zone's boundary wasn't tested."}, "notes": ["The force constants are from frozen waves at 4 distinct wavevectors, on a superlattice that is at least 6 Å across. The softest waves were calculated again with more k-points.", "The electrons are smeared by 0.15 eV, which weakens any anomaly that comes from the Fermi surface.", "The sums over the modes are given whether or not the crystal survives to each temperature, and leave out anharmonicity, thermal expansion and the electrons' part.", "The k-points can move a metal's low modes far: in our tests a denser mesh raised one by half in one metal, and made a large imaginary one real in another.", "An instability that the Fermi surface causes between the calculated wavevectors could be missed, as could a weak one to a uniform strain.", "The Debye temperature is that of a Debye spectrum with the same mean frequency, and can lie far from the usual one, which rests on the sound waves.", "The dispersion's lines are in the reciprocal axes of the conventional cell, and run from Γ up to the wave that doubles the primitive cell. A point with * is interpolated, which is least sure for the lowest branches, and can make a real mode imaginary. On a superlattice under 10 Å across, a low mode with * can be off by half or more, as one was in our test of HfVGe.", "The values leave out spin–orbit coupling."], "caution": "Some of these results are doubtful; see the notes after them.", "values": {"has_imaginary_modes": null, "highest_frequency_cm-1": 452, "optical_frequencies_at_gamma_cm-1": [18, 18, 20, 20, 28, 28, 30, 34, 50, 119, 119, 170, 170, 176, 237, 237, 246, 272, 272, 273, 273, 288, 288, 294, 355, 362, 362, 362, 362, 398, 405, 449, 452], "frequencies_at_zone_boundary_cm-1": {"A": [9, 9, 12, 12, 16, 19, 24, 24, 27, 27, 40, 49, 119, 119, 170, 170, 176, 237, 237, 246, 272, 272, 273, 273, 288, 288, 294, 355, 362, 362, 362, 362, 398, 405, 449, 452], "M": [93, 93, 112, 131, 140, 141, 148, 149, 161, 162, 165, 169, 186, 190, 207, 218, 220, 225, 244, 255, 273, 284, 286, 288, 297, 299, 310, 314, 336, 336, 336, 337, 359, 360, 391, 392], "L": [93, 93, 112, 131, 140, 141, 148, 149, 161, 162, 165, 169, 186, 190, 207, 218, 220, 225, 244, 255, 273, 284, 286, 288, 297, 299, 310, 314, 336, 336, 336, 337, 359, 360, 391, 392]}, "dispersion_cm-1": {"(ζ, 0, 0)": {"ζ = 0": [0, 0, 0, 18, 18, 20, 20, 28, 28, 30, 34, 50, 119, 119, 170, 170, 176, 237, 237, 246, 272, 272, 273, 273, 288, 288, 294, 355, 362, 362, 362, 362, 398, 405, 449, 452], "ζ = 1/4*": [66, 78, 82, 85, 93, 98, 100, 100, 102, 122, 130, 152, 154, 156, 164, 178, 196, 225, 241, 251, 279, 281, 283, 286, 297, 298, 299, 329, 347, 348, 351, 351, 397, 401, 408, 410], "ζ = 1/2": [93, 93, 112, 131, 140, 141, 148, 149, 161, 162, 165, 169, 186, 190, 207, 218, 220, 225, 244, 255, 273, 284, 286, 288, 297, 299, 310, 314, 336, 336, 336, 337, 359, 360, 391, 392]}, "(ζ, ζ, 0)": {"ζ = 0": [0, 0, 0, 18, 18, 20, 20, 28, 28, 30, 34, 50, 119, 119, 170, 170, 176, 237, 237, 246, 272, 272, 273, 273, 288, 288, 294, 355, 362, 362, 362, 362, 398, 405, 449, 452], "ζ = 1/3*": [84, 135, 137, 145, 154, 154, 164, 169, 171, 172, 173, 198, 203, 207, 212, 213, 214, 214, 246, 258, 270, 281, 292, 298, 301, 301, 302, 304, 310, 310, 338, 339, 348, 348, 388, 389], "ζ = 1/2": [93, 93, 112, 131, 140, 141, 148, 149, 161, 162, 165, 169, 186, 190, 207, 218, 220, 225, 244, 255, 273, 284, 286, 288, 297, 299, 310, 314, 336, 336, 336, 337, 359, 360, 391, 392]}, "(0, 0, ζ)": {"ζ = 0": [0, 0, 0, 18, 18, 20, 20, 28, 28, 30, 34, 50, 119, 119, 170, 170, 176, 237, 237, 246, 272, 272, 273, 273, 288, 288, 294, 355, 362, 362, 362, 362, 398, 405, 449, 452], "ζ = 1/4*": [5, 5, 9, 15, 15, 22, 22, 25, 28, 28, 38, 50, 119, 119, 170, 170, 176, 237, 237, 246, 272, 272, 273, 273, 288, 288, 294, 355, 362, 362, 362, 362, 398, 405, 449, 452], "ζ = 1/2": [9, 9, 12, 12, 16, 19, 24, 24, 27, 27, 40, 49, 119, 119, 170, 170, 176, 237, 237, 246, 272, 272, 273, 273, 288, 288, 294, 355, 362, 362, 362, 362, 398, 405, 449, 452]}}, "density_of_states": {"bin_width_cm-1": 25, "percent_of_modes": [0, 1, 3, 7, 6, 9, 10, 6, 7, 4, 4, 14, 7, 9, 5, 6, 2, 1, 0]}, "mean_frequency_cm-1": 232, "mean_frequency_by_element_cm-1": {"Mo": 225, "Te": 147, "Se": 192, "S": 303}, "debye_temperature_of_the_mean_frequency_K": 446, "widest_gap_cm-1": 12, "branch_groups": [{"branches": 20, "range_cm-1": [0, 258], "kinetic_energy_percent": {"Mo": 36, "Te": 29, "Se": 25, "S": 10}}, {"branches": 16, "range_cm-1": [270, 452], "kinetic_energy_percent": {"S": 62, "Mo": 30}}], "zero_point_energy_meV_per_atom": 43.2, "vibrational_free_energy_meV_per_atom": {"50 K": 43, "100 K": 41, "200 K": 27, "298 K": 4, "600 K": -107, "1000 K": -313}, "vibrational_entropy_J_per_K_mol_atoms": {"50 K": 2.0, "100 K": 7.2, "200 K": 18.2, "298 K": 26.5, "600 K": 42.9, "1000 K": 55.4}, "isochoric_heat_capacity_J_per_K_mol_atoms": {"50 K": 4.3, "100 K": 11.6, "200 K": 19.5, "298 K": 22.2, "600 K": 24.2, "1000 K": 24.7}, "isochoric_specific_heat_at_298_K_J_per_g_K": 0.288, "mean_on_site_force_constant_N_per_m": {"Mo": 339, "Te": 186, "Se": 192, "S": 188}, "rms_displacement_along_one_axis_at_298_K_Å": null, "rms_displacement_along_one_axis_at_0_K_Å": null, "rms_displacement_by_axis_at_298_K_Å": null}, "structure": {"cell": {"a": 3.289, "c": 26.134}, "sites": [["Mo", "1a", 0, 0, 0], ["Mo", "1a", 0, 0, 0.4768], ["Mo", "1b", "1/3", "2/3", 0.2343], ["Mo", "1b", "1/3", "2/3", 0.743], ["Te", "1a", 0, 0, 0.6704], ["Te", "1a", 0, 0, 0.8157], ["Se", "1b", "1/3", "2/3", 0.4132], ["Se", "1b", "1/3", "2/3", 0.5404], ["S", "1a", 0, 0, 0.1762], ["S", "1a", 0, 0, 0.2925], ["S", "1b", "1/3", "2/3", 0.0581], ["S", "1b", "1/3", "2/3", 0.9418]], "relaxed_in": "r²SCAN+rVV10", "starting_structure": "a calculated one from the Alexandria database"}, "ground_state": {"method": "r²SCAN+rVV10", "program": "dft", "energy_above_hull_meV_per_atom": 56, "magnetic_order": "none"}, "notes_on_the_results": {"notes": ["The zone's boundary is listed only where a wave doubles the cell. The softest mode there has 44% of its kinetic energy on Te, 34% on Mo and 19% on Se, and moves the atoms mostly perpendicular to c.", "A mode at Γ or on the zone's boundary is too soft, beside the calculation's noise, to be sure of its frequency or that it's real, so the displacements are unsettled and may be far off, and the sums at 50 to 200 K are less sure than the rest.", "It's calculated as a metal, without LO–TO splitting, so if the real crystal has a gap, the top of each band of modes may be too low.", "The remaining notes are on the crystal's structure and ground state.", "The ground state's bands, in r²SCAN+rVV10, touch or overlap only slightly, and that functional can close a real gap."]}, "run_times": {"this_property": ["r²SCAN+rVV10 single point, 98 runs: from 23 s (12 atoms, 384 k-points) to 5.6 min (24 atoms, 324 k-points) on 16 vCPUs, summing to 3.6 h.", "phonopy, phonon spectrum and thermal properties from given force constants (12 atoms): 2 s on 4 vCPUs (Intel Xeon).", "phonopy, phonon density of states from given force constants (12 atoms): 2 s on 4 vCPUs (Intel Xeon).", "phonopy, phonon dispersion from given force constants (12 atoms): 2 s on 4 vCPUs (Intel Xeon).", "Together these used 58 vCPU-hours."]}}